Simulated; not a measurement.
{"formula": "Y2FeNi9", "space_group": "Cmmm", "property": "electric field gradients and quadrupole couplings", "method": {"name": "r²SCAN", "program": "our DFT code", "known_error": "In our tests on 74 crystals, none a known magnet or with a U, 83 quadrupole couplings lay typically 10% from the measured ones, but small ones can be far off, and in four salts with nearly degenerate d orbitals Fe's Mössbauer splittings were mostly 1.6 to 3 times too large."}, "notes": ["The gradients are for atoms at rest. Vzz is the tensor's principal value of largest size. A coupling is the size of eQVzz/h, for the isotope's tabulated quadrupole moment Q (Stone, IAEA, INDC(NDS)-0833, 2021). A site's number counts its element's sites in the structure's order.", "The gradient at Ni1, Ni2, Ni3 and Ni4 is less sure than the known error says. In our repeats of gradients over 0.3 × 10²¹ V/m² that passed our other checks, our DFT code's and VASP's sizes differed by over a quarter at 17 of 48 sites of Ni and 12 of 44 of Ir, against 4% of all others.", "The gradients are those of the magnetic state, whose order, uneven filling of the orbitals or slight distortion can give a site a gradient or an asymmetry that the structure's symmetry forbids. Where it makes a site's atoms differ, the largest is given. An NQR line leaves out the hyperfine field of that order, which would split it.", "The remaining notes are on the crystal's structure and ground state.", "r²SCAN puts the magnetic metals Cr, Fe and Co too low in energy beside many of their compounds, so one that has been made can seem unstable, most of all where that element is among its competing phases.", "r²SCAN can give a metal moments that are too large, or that the real one lacks, and can choose the wrong order."], "caution": "Some of these results are doubtful; see the notes after them.", "structure": {"cell": {"a": 4.914, "b": 8.332, "c": 7.872}, "sites": [["Y", "4k", 0, 0, 0.2563], ["Fe", "2b", 0.5, 0, 0], ["Ni", "2c", 0.5, 0, 0.5], ["Ni", "4e", 0.25, 0.25, 0], ["Ni", "4f", 0.25, 0.25, 0.5], ["Ni", "8n", 0, 0.3351, 0.2501]], "relaxed_in": "r²SCAN", "starting_structure": "a guess, made by putting other elements into another crystal's structure, and relaxing or resizing it with learned potentials"}, "values": {"sites": {"Y": {"Vzz_1e21_V_per_m2": 6.85, "asymmetry": 0.13}, "Fe": {"Vzz_1e21_V_per_m2": 5.73, "asymmetry": 0.34}, "Ni1": {"Vzz_1e21_V_per_m2": 0.71, "asymmetry": 0.97, "isotope": "61Ni", "quadrupole_coupling_size_MHz": 2.77, "highest_NQR_line_MHz": 1.59}, "Ni2": {"Vzz_1e21_V_per_m2": 1.83, "asymmetry": 0.15, "Vzz_axis": "at 35° to its shortest bond (to Fe)", "isotope": "61Ni", "quadrupole_coupling_size_MHz": 7.16, "highest_NQR_line_MHz": 3.59}, "Ni3": {"Vzz_1e21_V_per_m2": -2.34, "asymmetry": 1.0, "isotope": "61Ni", "quadrupole_coupling_size_MHz": 9.15, "highest_NQR_line_MHz": 5.28}, "Ni4": {"Vzz_1e21_V_per_m2": -1.81, "asymmetry": 0.19, "Vzz_axis": "at 26° to its shortest bond (to Ni)", "isotope": "61Ni", "quadrupole_coupling_size_MHz": 7.1, "highest_NQR_line_MHz": 3.57}}}, "ground_state": {"method": "r²SCAN", "program": "our DFT code", "energy_above_hull_meV_per_atom": 4, "magnetic_order": "ferromagnetic"}, "notes_on_the_results": {"notes": ["At Ni1, a coarser mesh of k-points changes the gradient by 18%.", "At Ni3, a coarser mesh of k-points changes the gradient by 5%.", "By Löwdin's projections, Ni2's d orbitals hold 8.83 electrons, and dxy + dx²−y² − (dxz + dyz)/2 − dz² is −0.07, with z along the axis of Vzz; Ni3's d orbitals hold 8.85 electrons, and dxy + dx²−y² − (dxz + dyz)/2 − dz² is +0.09, with z along the axis of Vzz; Ni4's d orbitals hold 8.87 electrons, and dxy + dx²−y² − (dxz + dyz)/2 − dz² is −0.08, with z along the axis of Vzz. These counts move charge from anions to cations, so they compare only between sites with like neighbours, and to about 0.03 electron. A positive imbalance makes Vzz more positive, but uneven p orbitals, which aren't counted, often outweigh it.", "At Y and Fe, a coarser mesh of k-points may change the gradient by up to a quarter, or by 0.04 × 10²¹ V/m² where it is small.", "Where the asymmetry is near 1, Vzz's sign and axis say little."]}, "run_times": {"this_property": ["Our DFT code, r²SCAN single point with electric field gradients, 2 runs (12 atoms, spin-polarised): 57 s (600 k-points) and 1.8 min (1,200 k-points) on 16 vCPUs (AMD EPYC).", "Our DFT code, r²SCAN single point (12 atoms, 600 k-points, spin-polarised): 57 s on 16 vCPUs (AMD EPYC).", "Together these used 58 vCPU-minutes."]}}